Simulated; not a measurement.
{"material": "amorphous Si₀.₆Zr₀.₄O₂ on 4H-SiC", "family": "amorphous insulators on GaN and silicon carbide", "design": {"channel": "4H-SiC", "host": "Si", "guest": "Zr", "share": 0.4, "nitrogen": 0}, "what": "one periodic stack of amorphous Si₀.₆Zr₀.₄O₂ and 4H-SiC(0001), with two interfaces", "formula": "Zr14C120H24O82Si141", "method": "Quenched from the melt with the learned potential PET-MAD, and partly relaxed in r²SCAN with the channel's inner planes held. The barriers use this stack's line-up, HSE06 edges for the channel, and dielectric-dependent PBE0 edges for the vibrating glass. The channel is two mirrored halves, whose backs are capped with hydrogen and face each other across a gap.", "check_against_measurements": {"summary": "Barriers for holes were compared with 18 photoemission values from three groups, mostly of simple oxides on GaN. A change of insulator within one group's values was 0.63 eV off, against 1.03 eV for predicting no change, but among the metal oxides alone it was hardly better than predicting no change. Barriers for electrons failed the same check (1.6 eV off, no better than no change), and oxynitrides, the interface's own dipole and the other properties are unchecked.", "properties": {"barrier for holes": {"bar": "missed, with an error in a change of 0.63 eV, where 0.5 was allowed and predicting no change gives 1.03", "least_change_taken_as_resolved": "0.65 eV"}}, "failed": {"barrier for electrons": "an error in a change of 1.63 eV, against a bar of 0.50 and 1.60 for predicting no change"}}, "known_limit": "Against 12 measured cases on GaN and SiC, ten of this method's conduction edges were within about 0.8 eV, as often high as low. MgO's was about 3 eV too low, and that of an oxide of Al and Ti 1.5 eV too high. So a change in the barrier for electrons between insulators was no better than predicting none.", "caveats": ["By our own rule, a cell is partly crystallised if its cations' strongest Bragg peak is over half a perfect crystal's. Glassy ones have 0.15 to 0.4 of it, and some lie between.", "The hybrid's gaps of these glasses can miss those of real films by about 2 eV either way. Silica's is 9.9 eV against a measured 8.9 (Afanas'ev and Stesmans, 2000), and MgO's barriers on GaN are 2.3 eV for holes and 0.1 for electrons, against a measured 1.2 and 2.8 (Supardan and colleagues, 2019)."], "against_photoemission": "This very pair wasn't compared. In the check's SiO₂ on 4H-SiC, the insulator's conduction edge over the channel's valence edge is 0.13 eV above one group's measured value, and the barrier for holes is 0.88 eV above one group's measured value. This design may miss by another amount.", "quench_ps": 13.8, "partly_crystallised": false, "strongest_bragg_peak_of_the_cations": 0.217, "barriers_ev": {"electrons": 1.871, "holes": 2.743}, "r2scan_gap_at_one_k_point_ev": 3.089, "largest_force_left_ev_angstrom": 0.104, "structure_from_learned_potential": {"lattice_angstrom": [[9.228, 5.328, 0.0], [-9.228, 5.328, 0.0], [0.0, 0.0, 46.363]], "sites_fractional": [["Si", 0.9905, 0.4908, 0.5938], ["Si", 0.1614, 0.8301, 0.5924], ["Si", 0.0038, 0.0042, 0.588], ["Si", 0.1658, 0.336, 0.5891], ["Si", 0.3344, 0.6693, 0.5925], ["Si", 0.3309, 0.1705, 0.5899], ["Si", 0.4967, 0.4976, 0.5908], ["Si", 0.6624, 0.8283, 0.5904], ["Si", 0.4973, 0.0021, 0.5918], ["Si", 0.665, 0.3315, 0.5922], ["Si", 0.8293, 0.6703, 0.5919], ["Si", 0.835, 0.1621, 0.5902], ["C", 0.1621, 0.662, 0.5799], ["C", 0.3289, 0.9992, 0.5782], ["C", 0.168, 0.1709, 0.5755], ["C", 0.3334, 0.5034, 0.5772], ["C", 0.4989, 0.8356, 0.5782], ["C", 0.5007, 0.333, 0.5773], ["C", 0.663, 0.664, 0.577], ["C", 0.8308, 0.9958, 0.5768], ["C", 0.668, 0.166, 0.5783], ["C", 0.8307, 0.5017, 0.5792], ["C", 0.9985, 0.833, 0.5776], ["C", 0.9966, 0.3313, 0.5771], ["Si", 0.1655, 0.6653, 0.5379], ["Si", 0.3322, 0.9995, 0.5371], ["Si", 0.1674, 0.1676, 0.5357], ["Si", 0.3336, 0.5012, 0.5367], ["Si", 0.4996, 0.8337, 0.5371], ["Si", 0.5006, 0.3335, 0.5368], ["Si", 0.666, 0.6658, 0.5366], ["Si", 0.8324, 0.9992, 0.5363], ["Si", 0.667, 0.1666, 0.5371], ["Si", 0.8328, 0.5004, 0.5377], ["Si", 0.9998, 0.8327, 0.5368], ["Si", 0.9991, 0.3333, 0.5367], ["C", 0.1667, 0.5, 0.5233], ["C", 0.3333, 0.8333, 0.5233], ["C", 0.1667, 1.0, 0.5233], ["C", 0.3333, 0.3333, 0.5233], ["C", 0.5, 0.6667, 0.5233], ["C", 0.5, 0.1667, 0.5233], ["C", 0.6667, 0.5, 0.5233], ["C", 0.8333, 0.8333, 0.5233], ["C", 0.6667, 1.0, 0.5233], ["C", 0.8333, 0.3333, 0.5233], ["C", 0.0, 0.6667, 0.5233], ["C", 0.0, 0.1667, 0.5233], ["Si", 0.1667, 0.5, 0.4825], ["Si", 0.3333, 0.8333, 0.4825], ["Si", 0.1667, 1.0, 0.4825], ["Si", 0.3333, 0.3333, 0.4825], ["Si", 0.5, 0.6667, 0.4825], ["Si", 0.5, 0.1667, 0.4825], ["Si", 0.6667, 0.5, 0.4825], ["Si", 0.8333, 0.8333, 0.4825], ["Si", 0.6667, 1.0, 0.4825], ["Si", 0.8333, 0.3333, 0.4825], ["Si", 0.0, 0.6667, 0.4825], ["Si", 0.0, 0.1667, 0.4825], ["C", 0.1667, 0.6667, 0.4689], ["C", 0.3333, 0.0, 0.4689], ["C", 0.1667, 0.1667, 0.4689], ["C", 0.3333, 0.5, 0.4689], ["C", 0.5, 0.8333, 0.4689], ["C", 0.5, 0.3333, 0.4689], ["C", 0.6667, 0.6667, 0.4689], ["C", 0.8333, 0.0, 0.4689], ["C", 0.6667, 0.1667, 0.4689], ["C", 0.8333, 0.5, 0.4689], ["C", 0.0, 0.8333, 0.4689], ["C", 0.0, 0.3333, 0.4689], ["Si", 0.1667, 0.6667, 0.4281], ["Si", 0.3333, 0.0, 0.4281], ["Si", 0.1667, 0.1667, 0.4281], ["Si", 0.3333, 0.5, 0.4281], ["Si", 0.5, 0.8333, 0.4281], ["Si", 0.5, 0.3333, 0.4281], ["Si", 0.6667, 0.6667, 0.4281], ["Si", 0.8333, 0.0, 0.4281], ["Si", 0.6667, 0.1667, 0.4281], ["Si", 0.8333, 0.5, 0.4281], ["Si", 0.0, 0.8333, 0.4281], ["Si", 0.0, 0.3333, 0.4281], ["C", 1.0, 0.5, 0.4147], ["C", 0.1667, 0.8333, 0.4147], ["C", 0.0, 0.0, 0.4147], ["C", 0.1667, 0.3333, 0.4147], ["C", 0.3333, 0.6667, 0.4147], ["C", 0.3333, 0.1667, 0.4147], ["C", 0.5, 0.5, 0.4147], ["C", 0.6667, 0.8333, 0.4147], ["C", 0.5, 1.0, 0.4147], ["C", 0.6667, 0.3333, 0.4147], ["C", 0.8333, 0.6667, 0.4147], ["C", 0.8333, 0.1667, 0.4147], ["Si", 1.0, 0.5, 0.3739], ["Si", 0.1667, 0.8333, 0.3739], ["Si", 0.0, 0.0, 0.3739], ["Si", 0.1667, 0.3333, 0.3739], ["Si", 0.3333, 0.6667, 0.3739], ["Si", 0.3333, 0.1667, 0.3739], ["Si", 0.5, 0.5, 0.3739], ["Si", 0.6667, 0.8333, 0.3739], ["Si", 0.5, 1.0, 0.3739], ["Si", 0.6667, 0.3333, 0.3739], ["Si", 0.8333, 0.6667, 0.3739], ["Si", 0.8333, 0.1667, 0.3739], ["C", 0.1667, 0.6667, 0.3602], ["C", 0.3333, 0.0, 0.3602], ["C", 0.1667, 0.1667, 0.3602], ["C", 0.3333, 0.5, 0.3602], ["C", 0.5, 0.8333, 0.3602], ["C", 0.5, 0.3333, 0.3602], ["C", 0.6667, 0.6667, 0.3602], ["C", 0.8333, 0.0, 0.3602], ["C", 0.6667, 0.1667, 0.3602], ["C", 0.8333, 0.5, 0.3602], ["C", 0.0, 0.8333, 0.3602], ["C", 0.0, 0.3333, 0.3602], ["H", 0.1667, 0.6667, 0.3372], ["H", 0.3333, 0.0, 0.3372], ["H", 0.1667, 0.1667, 0.3372], ["H", 0.3333, 0.5, 0.3372], ["H", 0.5, 0.8333, 0.3372], ["H", 0.5, 0.3333, 0.3372], ["H", 0.6667, 0.6667, 0.3372], ["H", 0.8333, 0.0, 0.3372], ["H", 0.6667, 0.1667, 0.3372], ["H", 0.8333, 0.5, 0.3372], ["H", 0.0, 0.8333, 0.3372], ["H", 0.0, 0.3333, 0.3372], ["Si", 0.9958, 0.5035, 0.9997], ["Si", 0.168, 0.8328, 0.0018], ["Si", 0.003, 0.0022, 0.9993], ["Si", 0.1653, 0.3362, 0.0002], ["Si", 0.3324, 0.6699, 0.9979], ["Si", 0.3309, 0.17, 0.9982], ["Si", 0.5012, 0.5036, 0.9993], ["Si", 0.6701, 0.8433, 0.997], ["Si", 0.5029, 0.0096, 0.9998], ["Si", 0.6687, 0.3414, 0.0038], ["Si", 0.8337, 0.6694, 0.9996], ["Si", 0.8341, 0.1735, 0.0009], ["C", 0.1675, 0.6668, 0.0135], ["C", 0.3346, 0.0051, 0.0129], ["C", 0.1669, 0.1695, 0.0133], ["C", 0.3341, 0.5046, 0.0127], ["C", 0.5007, 0.8387, 0.0112], ["C", 0.4972, 0.3353, 0.0134], ["C", 0.6668, 0.6737, 0.0118], ["C", 0.8359, 0.0048, 0.0122], ["C", 0.6674, 0.1712, 0.0151], ["C", 0.8333, 0.5058, 0.0154], ["C", 0.0009, 0.8355, 0.0136], ["C", 0.0004, 0.3376, 0.0134], ["Si", 0.167, 0.6661, 0.0542], ["Si", 0.3339, 0.0015, 0.0541], ["Si", 0.1668, 0.167, 0.0541], ["Si", 0.3335, 0.5012, 0.0538], ["Si", 0.5001, 0.8339, 0.0534], ["Si", 0.4987, 0.3334, 0.0543], ["Si", 0.6666, 0.6683, 0.0534], ["Si", 0.8337, 0.0004, 0.0537], ["Si", 0.6667, 0.167, 0.0551], ["Si", 0.8337, 0.5014, 0.0551], ["Si", 0.9998, 0.8335, 0.0543], ["Si", 0.0001, 0.3341, 0.0542], ["C", 0.1667, 0.5, 0.0678], ["C", 0.3333, 0.8333, 0.0678], ["C", 0.1667, 1.0, 0.0678], ["C", 0.3333, 0.3333, 0.0678], ["C", 0.5, 0.6667, 0.0678], ["C", 0.5, 0.1667, 0.0678], ["C", 0.6667, 0.5, 0.0678], ["C", 0.8333, 0.8333, 0.0678], ["C", 0.6667, 1.0, 0.0678], ["C", 0.8333, 0.3333, 0.0678], ["C", 0.0, 0.6667, 0.0678], ["C", 0.0, 0.1667, 0.0678], ["Si", 0.1667, 0.5, 0.1086], ["Si", 0.3333, 0.8333, 0.1086], ["Si", 0.1667, 1.0, 0.1086], ["Si", 0.3333, 0.3333, 0.1086], ["Si", 0.5, 0.6667, 0.1086], ["Si", 0.5, 0.1667, 0.1086], ["Si", 0.6667, 0.5, 0.1086], ["Si", 0.8333, 0.8333, 0.1086], ["Si", 0.6667, 1.0, 0.1086], ["Si", 0.8333, 0.3333, 0.1086], ["Si", 0.0, 0.6667, 0.1086], ["Si", 0.0, 0.1667, 0.1086], ["C", 0.1667, 0.6667, 0.1222], ["C", 0.3333, 0.0, 0.1222], ["C", 0.1667, 0.1667, 0.1222], ["C", 0.3333, 0.5, 0.1222], ["C", 0.5, 0.8333, 0.1222], ["C", 0.5, 0.3333, 0.1222], ["C", 0.6667, 0.6667, 0.1222], ["C", 0.8333, 0.0, 0.1222], ["C", 0.6667, 0.1667, 0.1222], ["C", 0.8333, 0.5, 0.1222], ["C", 0.0, 0.8333, 0.1222], ["C", 0.0, 0.3333, 0.1222], ["Si", 0.1667, 0.6667, 0.1629], ["Si", 0.3333, 0.0, 0.1629], ["Si", 0.1667, 0.1667, 0.1629], ["Si", 0.3333, 0.5, 0.1629], ["Si", 0.5, 0.8333, 0.1629], ["Si", 0.5, 0.3333, 0.1629], ["Si", 0.6667, 0.6667, 0.1629], ["Si", 0.8333, 0.0, 0.1629], ["Si", 0.6667, 0.1667, 0.1629], ["Si", 0.8333, 0.5, 0.1629], ["Si", 0.0, 0.8333, 0.1629], ["Si", 0.0, 0.3333, 0.1629], ["C", 1.0, 0.5, 0.1764], ["C", 0.1667, 0.8333, 0.1764], ["C", 0.0, 0.0, 0.1764], ["C", 0.1667, 0.3333, 0.1764], ["C", 0.3333, 0.6667, 0.1764], ["C", 0.3333, 0.1667, 0.1764], ["C", 0.5, 0.5, 0.1764], ["C", 0.6667, 0.8333, 0.1764], ["C", 0.5, 1.0, 0.1764], ["C", 0.6667, 0.3333, 0.1764], ["C", 0.8333, 0.6667, 0.1764], ["C", 0.8333, 0.1667, 0.1764], ["Si", 1.0, 0.5, 0.2172], ["Si", 0.1667, 0.8333, 0.2172], ["Si", 0.0, 0.0, 0.2172], ["Si", 0.1667, 0.3333, 0.2172], ["Si", 0.3333, 0.6667, 0.2172], ["Si", 0.3333, 0.1667, 0.2172], ["Si", 0.5, 0.5, 0.2172], ["Si", 0.6667, 0.8333, 0.2172], ["Si", 0.5, 1.0, 0.2172], ["Si", 0.6667, 0.3333, 0.2172], ["Si", 0.8333, 0.6667, 0.2172], ["Si", 0.8333, 0.1667, 0.2172], ["C", 0.1667, 0.6667, 0.2308], ["C", 0.3333, 0.0, 0.2308], ["C", 0.1667, 0.1667, 0.2308], ["C", 0.3333, 0.5, 0.2308], ["C", 0.5, 0.8333, 0.2308], ["C", 0.5, 0.3333, 0.2308], ["C", 0.6667, 0.6667, 0.2308], ["C", 0.8333, 0.0, 0.2308], ["C", 0.6667, 0.1667, 0.2308], ["C", 0.8333, 0.5, 0.2308], ["C", 0.0, 0.8333, 0.2308], ["C", 0.0, 0.3333, 0.2308], ["H", 0.1667, 0.6667, 0.2539], ["H", 0.3333, 0.0, 0.2539], ["H", 0.1667, 0.1667, 0.2539], ["H", 0.3333, 0.5, 0.2539], ["H", 0.5, 0.8333, 0.2539], ["H", 0.5, 0.3333, 0.2539], ["H", 0.6667, 0.6667, 0.2539], ["H", 0.8333, 0.0, 0.2539], ["H", 0.6667, 0.1667, 0.2539], ["H", 0.8333, 0.5, 0.2539], ["H", 0.0, 0.8333, 0.2539], ["H", 0.0, 0.3333, 0.2539], ["O", 0.4718, 0.588, 0.7426], ["O", 0.7175, 0.499, 0.8401], ["Si", 0.3559, 0.7005, 0.6628], ["O", 0.5375, 0.5493, 0.8688], ["Zr", 0.3243, 0.3655, 0.9391], ["O", 0.114, 0.0607, 0.7146], ["O", 0.5085, 0.8105, 0.9179], ["Si", 0.9063, 0.8467, 0.8929], ["O", 0.658, 0.3116, 0.6275], ["O", 0.2473, 0.347, 0.8324], ["Zr", 0.1443, 0.9498, 0.9406], ["O", 0.3504, 0.5561, 0.6752], ["O", 0.7284, 0.6422, 0.7759], ["O", 0.8496, 0.148, 0.6269], ["Zr", 0.3381, 0.5064, 0.8607], ["O", 0.8545, 0.9211, 0.6631], ["O", 0.5722, 0.042, 0.7213], ["O", 0.2751, 0.9687, 0.6732], ["O", 0.3312, 0.6727, 0.9622], ["Si", 0.0325, 0.663, 0.7791], ["Si", 0.9055, 0.1026, 0.7738], ["O", 0.6873, 0.2748, 0.8186], ["O", 0.3162, 0.13, 0.8558], ["O", 0.7231, 0.5206, 0.9003], ["Zr", 0.9234, 0.0396, 0.7064], ["O", 0.2741, 0.018, 0.9012], ["Si", 0.2086, 0.1143, 0.8822], ["O", 0.5394, 0.0913, 0.8797], ["O", 0.7609, 0.0968, 0.6809], ["Zr", 0.8067, 0.3002, 0.6569], ["O", 0.1807, 0.8349, 0.9665], ["O", 0.3517, 0.6836, 0.6275], ["O", 0.889, 0.4251, 0.6905], ["O", 0.0181, 0.6146, 0.7453], ["Si", 0.8671, 0.7943, 0.7668], ["O", 0.0227, 0.6126, 0.861], ["O", 0.2364, 0.7076, 0.908], ["Si", 0.7021, 0.1685, 0.8934], ["O", 0.2558, 0.2578, 0.9003], ["O", 0.6618, 0.814, 0.6257], ["Zr", 0.3592, 0.8155, 0.8169], ["O", 0.3455, 0.5349, 0.9157], ["O", 0.6795, 0.8699, 0.9617], ["O", 0.7857, 0.13, 0.7885], ["Si", 0.3736, 0.0267, 0.8715], ["O", 0.6496, 0.2652, 0.7673], ["Si", 0.619, 0.9644, 0.6974], ["O", 0.4932, 0.4867, 0.9642], ["O", 0.3317, 0.1908, 0.6252], ["Zr", 0.9124, 0.5996, 0.71], ["O", 0.4883, 0.0147, 0.6267], ["Zr", 0.6423, 0.6573, 0.7183], ["O", 0.6913, 0.487, 0.7197], ["Si", 0.6521, 0.1569, 0.7933], ["O", 0.0183, 0.0297, 0.6226], ["O", 0.1883, 0.7125, 0.7927], ["O", 0.8174, 0.2671, 0.87], ["Zr", 0.8346, 0.5201, 0.9356], ["O", 0.0562, 0.1862, 0.7911], ["O", 0.8124, 0.182, 0.9657], ["Si", 0.6987, 0.5752, 0.8694], ["O", 0.6613, 0.6569, 0.6747], ["O", 0.6087, 0.238, 0.6794], ["O", 0.2547, 0.4542, 0.7806], ["Si", 0.6749, 0.1937, 0.954], ["O", 0.3431, 0.2571, 0.6826], ["O", 0.4841, 0.4887, 0.6259], ["O", 0.4921, 0.8482, 0.6762], ["O", 0.6758, 0.3382, 0.9678], ["Si", 0.1479, 0.346, 0.8059], ["O", 0.8973, 0.534, 0.797], ["Si", 0.9397, 0.0806, 0.6455], ["O", 0.9708, 0.4995, 0.9117], ["O", 0.8208, 0.6915, 0.6271], ["O", 0.3928, 0.1579, 0.729], ["O", 0.3975, 0.6728, 0.8343], ["O", 0.4718, 0.3969, 0.7804], ["O", 0.0349, 0.0093, 0.882], ["O", 0.9758, 0.5045, 0.9658], ["Si", 0.7453, 0.7594, 0.6479], ["O", 0.956, 0.4505, 0.628], ["Si", 0.2761, 0.1952, 0.7155], ["O", 0.0346, 0.1854, 0.6714], ["Si", 0.3713, 0.4393, 0.7607], ["O", 0.3154, 0.1667, 0.9619], ["O", 0.1657, 0.3383, 0.624], ["Si", 0.3503, 0.6817, 0.9272], ["O", 0.9205, 0.1482, 0.74], ["O", 0.5085, 0.0018, 0.7983], ["O", 0.9903, 0.7939, 0.915], ["O", 0.1463, 0.823, 0.6274], ["Si", 0.0973, 0.5814, 0.8889], ["Si", 0.1527, 0.8103, 0.6625], ["O", 0.7818, 0.8497, 0.912], ["O", 0.527, 0.0472, 0.9641], ["Zr", 0.8974, 0.4259, 0.8393], ["Zr", 0.5961, 0.2399, 0.7241], ["O", 0.6941, 0.2602, 0.9216], ["O", 0.0342, 0.3935, 0.8168], ["O", 0.7298, 0.0547, 0.9121], ["O", 0.1498, 0.477, 0.875], ["O", 0.6921, 0.8771, 0.7132], ["O", 0.8301, 0.6595, 0.9649], ["O", 0.2077, 0.6978, 0.6712], ["O", 0.9998, 0.7484, 0.6788], ["O", 0.8266, 0.7462, 0.8657], ["Zr", 0.6668, 0.4491, 0.7967], ["Zr", 0.4364, 0.1306, 0.6536], ["O", 0.1683, 0.334, 0.9648], ["O", 0.0141, 0.8074, 0.779], ["O", 0.3155, 0.8845, 0.8527], ["O", 0.8499, 0.9305, 0.7751], ["Zr", 0.3178, 0.3838, 0.653], ["Si", 0.6768, 0.8966, 0.927], ["O", 0.2824, 0.3232, 0.7351], ["O", 0.8624, 0.7822, 0.7304], ["O", 0.0166, 0.9955, 0.964]]}, "structure_after_r2scan": {"lattice_angstrom": [[9.228, 5.328, 0.0], [-9.228, 5.328, 0.0], [0.0, 0.0, 46.363]], "sites_fractional": [["Si", 0.9931, 0.4919, 0.5928], ["Si", 0.1619, 0.8282, 0.5925], ["Si", 0.9989, 0.0019, 0.5897], ["Si", 0.1649, 0.3332, 0.5899], ["Si", 0.3351, 0.6664, 0.5927], ["Si", 0.3305, 0.1669, 0.5903], ["Si", 0.4954, 0.4944, 0.591], ["Si", 0.6647, 0.8259, 0.5911], ["Si", 0.4986, 0.9993, 0.5916], ["Si", 0.6652, 0.3295, 0.5914], ["Si", 0.8293, 0.6649, 0.5914], ["Si", 0.8358, 0.1613, 0.5899], ["C", 0.164, 0.6618, 0.5798], ["C", 0.3294, 0.9968, 0.5785], ["C", 0.1659, 0.1667, 0.5766], ["C", 0.3325, 0.5006, 0.5774], ["C", 0.5002, 0.8326, 0.5787], ["C", 0.4997, 0.3304, 0.5774], ["C", 0.6628, 0.6612, 0.5773], ["C", 0.8291, 0.994, 0.5768], ["C", 0.668, 0.1641, 0.578], ["C", 0.8312, 0.499, 0.5785], ["C", 0.9982, 0.832, 0.5784], ["C", 0.9977, 0.3307, 0.5771], ["Si", 0.166, 0.6653, 0.5378], ["Si", 0.3322, 0.9991, 0.5373], ["Si", 0.1668, 0.1668, 0.5364], ["Si", 0.3333, 0.5006, 0.5369], ["Si", 0.5002, 0.8332, 0.5373], ["Si", 0.5003, 0.3331, 0.5368], ["Si", 0.6657, 0.6654, 0.5368], ["Si", 0.832, 0.9987, 0.5364], ["Si", 0.667, 0.1661, 0.537], ["Si", 0.8329, 0.4999, 0.5373], ["Si", 0.9999, 0.833, 0.5372], ["Si", 0.9996, 0.3332, 0.5367], ["C", 0.1667, 0.5, 0.5233], ["C", 0.3333, 0.8333, 0.5233], ["C", 0.1667, 1.0, 0.5233], ["C", 0.3333, 0.3333, 0.5233], ["C", 0.5, 0.6667, 0.5233], ["C", 0.5, 0.1667, 0.5233], ["C", 0.6667, 0.5, 0.5233], ["C", 0.8333, 0.8333, 0.5233], ["C", 0.6667, 1.0, 0.5233], ["C", 0.8333, 0.3333, 0.5233], ["C", 0.0, 0.6667, 0.5233], ["C", 0.0, 0.1667, 0.5233], ["Si", 0.1667, 0.5, 0.4825], ["Si", 0.3333, 0.8333, 0.4825], ["Si", 0.1667, 1.0, 0.4825], ["Si", 0.3333, 0.3333, 0.4825], ["Si", 0.5, 0.6667, 0.4825], ["Si", 0.5, 0.1667, 0.4825], ["Si", 0.6667, 0.5, 0.4825], ["Si", 0.8333, 0.8333, 0.4825], ["Si", 0.6667, 1.0, 0.4825], ["Si", 0.8333, 0.3333, 0.4825], ["Si", 0.0, 0.6667, 0.4825], ["Si", 0.0, 0.1667, 0.4825], ["C", 0.1667, 0.6667, 0.4689], ["C", 0.3333, 0.0, 0.4689], ["C", 0.1667, 0.1667, 0.4689], ["C", 0.3333, 0.5, 0.4689], ["C", 0.5, 0.8333, 0.4689], ["C", 0.5, 0.3333, 0.4689], ["C", 0.6667, 0.6667, 0.4689], ["C", 0.8333, 0.0, 0.4689], ["C", 0.6667, 0.1667, 0.4689], ["C", 0.8333, 0.5, 0.4689], ["C", 0.0, 0.8333, 0.4689], ["C", 0.0, 0.3333, 0.4689], ["Si", 0.1667, 0.6667, 0.4281], ["Si", 0.3333, 0.0, 0.4281], ["Si", 0.1667, 0.1667, 0.4281], ["Si", 0.3333, 0.5, 0.4281], ["Si", 0.5, 0.8333, 0.4281], ["Si", 0.5, 0.3333, 0.4281], ["Si", 0.6667, 0.6667, 0.4281], ["Si", 0.8333, 0.0, 0.4281], ["Si", 0.6667, 0.1667, 0.4281], ["Si", 0.8333, 0.5, 0.4281], ["Si", 0.0, 0.8333, 0.4281], ["Si", 0.0, 0.3333, 0.4281], ["C", 1.0, 0.5, 0.4147], ["C", 0.1667, 0.8333, 0.4147], ["C", 0.0, 0.0, 0.4147], ["C", 0.1667, 0.3333, 0.4147], ["C", 0.3333, 0.6667, 0.4147], ["C", 0.3333, 0.1667, 0.4147], ["C", 0.5, 0.5, 0.4147], ["C", 0.6667, 0.8333, 0.4147], ["C", 0.5, 1.0, 0.4147], ["C", 0.6667, 0.3333, 0.4147], ["C", 0.8333, 0.6667, 0.4147], ["C", 0.8333, 0.1667, 0.4147], ["Si", 1.0, 0.5, 0.3739], ["Si", 0.1667, 0.8333, 0.3739], ["Si", 0.0, 0.0, 0.3739], ["Si", 0.1667, 0.3333, 0.3739], ["Si", 0.3333, 0.6667, 0.3739], ["Si", 0.3333, 0.1667, 0.3739], ["Si", 0.5, 0.5, 0.3739], ["Si", 0.6667, 0.8333, 0.3739], ["Si", 0.5, 1.0, 0.3739], ["Si", 0.6667, 0.3333, 0.3739], ["Si", 0.8333, 0.6667, 0.3739], ["Si", 0.8333, 0.1667, 0.3739], ["C", 0.1667, 0.6667, 0.3602], ["C", 0.3333, 0.0, 0.3602], ["C", 0.1667, 0.1667, 0.3602], ["C", 0.3333, 0.5, 0.3602], ["C", 0.5, 0.8333, 0.3602], ["C", 0.5, 0.3333, 0.3602], ["C", 0.6667, 0.6667, 0.3602], ["C", 0.8333, 0.0, 0.3602], ["C", 0.6667, 0.1667, 0.3602], ["C", 0.8333, 0.5, 0.3602], ["C", 0.0, 0.8333, 0.3602], ["C", 0.0, 0.3333, 0.3602], ["H", 0.1667, 0.6667, 0.3372], ["H", 0.3333, 0.0, 0.3372], ["H", 0.1667, 0.1667, 0.3372], ["H", 0.3333, 0.5, 0.3372], ["H", 0.5, 0.8333, 0.3372], ["H", 0.5, 0.3333, 0.3372], ["H", 0.6667, 0.6667, 0.3372], ["H", 0.8333, 0.0, 0.3372], ["H", 0.6667, 0.1667, 0.3372], ["H", 0.8333, 0.5, 0.3372], ["H", 0.0, 0.8333, 0.3372], ["H", 0.0, 0.3333, 0.3372], ["Si", 0.997, 0.5015, 0.0001], ["Si", 0.1683, 0.8311, 0.0017], ["Si", 0.0034, 0.0001, 0.9993], ["Si", 0.1658, 0.3344, 0.0003], ["Si", 0.3331, 0.6675, 0.9978], ["Si", 0.3311, 0.1674, 0.9986], ["Si", 0.5005, 0.5011, 0.9994], ["Si", 0.671, 0.8403, 0.9973], ["Si", 0.5034, 0.0072, 0.9998], ["Si", 0.6693, 0.3389, 0.0035], ["Si", 0.8338, 0.6666, 0.9995], ["Si", 0.8349, 0.1712, 0.0012], ["C", 0.1687, 0.6657, 0.0134], ["C", 0.335, 0.003, 0.0129], ["C", 0.1671, 0.1679, 0.0133], ["C", 0.3343, 0.5029, 0.0127], ["C", 0.5013, 0.8366, 0.011], ["C", 0.4982, 0.3335, 0.0133], ["C", 0.6669, 0.671, 0.0118], ["C", 0.8364, 0.0028, 0.0123], ["C", 0.6676, 0.1693, 0.0152], ["C", 0.8335, 0.5035, 0.0153], ["C", 0.0011, 0.8333, 0.0136], ["C", 0.0012, 0.3358, 0.0136], ["Si", 0.1671, 0.6659, 0.0541], ["Si", 0.334, 0.0011, 0.0541], ["Si", 0.1667, 0.1666, 0.0541], ["Si", 0.3335, 0.5009, 0.0538], ["Si", 0.5, 0.8335, 0.0533], ["Si", 0.4988, 0.333, 0.0543], ["Si", 0.6665, 0.6677, 0.0534], ["Si", 0.834, 0.0001, 0.0538], ["Si", 0.6667, 0.1667, 0.0551], ["Si", 0.8336, 0.501, 0.055], ["Si", 0.9998, 0.833, 0.0542], ["Si", 0.0003, 0.3337, 0.0543], ["C", 0.1667, 0.5, 0.0678], ["C", 0.3333, 0.8333, 0.0678], ["C", 0.1667, 1.0, 0.0678], ["C", 0.3333, 0.3333, 0.0678], ["C", 0.5, 0.6667, 0.0678], ["C", 0.5, 0.1667, 0.0678], ["C", 0.6667, 0.5, 0.0678], ["C", 0.8333, 0.8333, 0.0678], ["C", 0.6667, 1.0, 0.0678], ["C", 0.8333, 0.3333, 0.0678], ["C", 0.0, 0.6667, 0.0678], ["C", 0.0, 0.1667, 0.0678], ["Si", 0.1667, 0.5, 0.1086], ["Si", 0.3333, 0.8333, 0.1086], ["Si", 0.1667, 1.0, 0.1086], ["Si", 0.3333, 0.3333, 0.1086], ["Si", 0.5, 0.6667, 0.1086], ["Si", 0.5, 0.1667, 0.1086], ["Si", 0.6667, 0.5, 0.1086], ["Si", 0.8333, 0.8333, 0.1086], ["Si", 0.6667, 1.0, 0.1086], ["Si", 0.8333, 0.3333, 0.1086], ["Si", 0.0, 0.6667, 0.1086], ["Si", 0.0, 0.1667, 0.1086], ["C", 0.1667, 0.6667, 0.1222], ["C", 0.3333, 0.0, 0.1222], ["C", 0.1667, 0.1667, 0.1222], ["C", 0.3333, 0.5, 0.1222], ["C", 0.5, 0.8333, 0.1222], ["C", 0.5, 0.3333, 0.1222], ["C", 0.6667, 0.6667, 0.1222], ["C", 0.8333, 0.0, 0.1222], ["C", 0.6667, 0.1667, 0.1222], ["C", 0.8333, 0.5, 0.1222], ["C", 0.0, 0.8333, 0.1222], ["C", 0.0, 0.3333, 0.1222], ["Si", 0.1667, 0.6667, 0.1629], ["Si", 0.3333, 0.0, 0.1629], ["Si", 0.1667, 0.1667, 0.1629], ["Si", 0.3333, 0.5, 0.1629], ["Si", 0.5, 0.8333, 0.1629], ["Si", 0.5, 0.3333, 0.1629], ["Si", 0.6667, 0.6667, 0.1629], ["Si", 0.8333, 0.0, 0.1629], ["Si", 0.6667, 0.1667, 0.1629], ["Si", 0.8333, 0.5, 0.1629], ["Si", 0.0, 0.8333, 0.1629], ["Si", 0.0, 0.3333, 0.1629], ["C", 1.0, 0.5, 0.1764], ["C", 0.1667, 0.8333, 0.1764], ["C", 0.0, 0.0, 0.1764], ["C", 0.1667, 0.3333, 0.1764], ["C", 0.3333, 0.6667, 0.1764], ["C", 0.3333, 0.1667, 0.1764], ["C", 0.5, 0.5, 0.1764], ["C", 0.6667, 0.8333, 0.1764], ["C", 0.5, 1.0, 0.1764], ["C", 0.6667, 0.3333, 0.1764], ["C", 0.8333, 0.6667, 0.1764], ["C", 0.8333, 0.1667, 0.1764], ["Si", 1.0, 0.5, 0.2172], ["Si", 0.1667, 0.8333, 0.2172], ["Si", 0.0, 0.0, 0.2172], ["Si", 0.1667, 0.3333, 0.2172], ["Si", 0.3333, 0.6667, 0.2172], ["Si", 0.3333, 0.1667, 0.2172], ["Si", 0.5, 0.5, 0.2172], ["Si", 0.6667, 0.8333, 0.2172], ["Si", 0.5, 1.0, 0.2172], ["Si", 0.6667, 0.3333, 0.2172], ["Si", 0.8333, 0.6667, 0.2172], ["Si", 0.8333, 0.1667, 0.2172], ["C", 0.1667, 0.6667, 0.2308], ["C", 0.3333, 0.0, 0.2308], ["C", 0.1667, 0.1667, 0.2308], ["C", 0.3333, 0.5, 0.2308], ["C", 0.5, 0.8333, 0.2308], ["C", 0.5, 0.3333, 0.2308], ["C", 0.6667, 0.6667, 0.2308], ["C", 0.8333, 0.0, 0.2308], ["C", 0.6667, 0.1667, 0.2308], ["C", 0.8333, 0.5, 0.2308], ["C", 0.0, 0.8333, 0.2308], ["C", 0.0, 0.3333, 0.2308], ["H", 0.1667, 0.6667, 0.2539], ["H", 0.3333, 0.0, 0.2539], ["H", 0.1667, 0.1667, 0.2539], ["H", 0.3333, 0.5, 0.2539], ["H", 0.5, 0.8333, 0.2539], ["H", 0.5, 0.3333, 0.2539], ["H", 0.6667, 0.6667, 0.2539], ["H", 0.8333, 0.0, 0.2539], ["H", 0.6667, 0.1667, 0.2539], ["H", 0.8333, 0.5, 0.2539], ["H", 0.0, 0.8333, 0.2539], ["H", 0.0, 0.3333, 0.2539], ["O", 0.4993, 0.5605, 0.7426], ["O", 0.73, 0.4794, 0.8407], ["Si", 0.3589, 0.6834, 0.663], ["O", 0.5412, 0.5246, 0.8684], ["Zr", 0.3233, 0.352, 0.9397], ["O", 0.1595, 0.0366, 0.716], ["O", 0.5158, 0.7925, 0.9179], ["Si", 0.9107, 0.8361, 0.892], ["O", 0.6614, 0.3117, 0.6269], ["O", 0.2559, 0.3239, 0.8356], ["Zr", 0.1442, 0.9451, 0.9404], ["O", 0.3419, 0.5337, 0.675], ["O", 0.7571, 0.6195, 0.7756], ["O", 0.8532, 0.1559, 0.6266], ["Zr", 0.34, 0.4832, 0.8642], ["O", 0.8628, 0.8875, 0.6651], ["O", 0.626, 0.0409, 0.7182], ["O", 0.2911, 0.9613, 0.6728], ["O", 0.333, 0.6665, 0.9619], ["Si", 0.0617, 0.6454, 0.78], ["Si", 0.9337, 0.0765, 0.7738], ["O", 0.727, 0.2615, 0.8187], ["O", 0.3238, 0.1178, 0.8552], ["O", 0.7312, 0.5117, 0.9004], ["Zr", 0.9653, 0.9971, 0.707], ["O", 0.2805, 0.0127, 0.9013], ["Si", 0.2153, 0.107, 0.881], ["O", 0.548, 0.0883, 0.8801], ["O", 0.7703, 0.0566, 0.6722], ["Zr", 0.818, 0.3019, 0.6534], ["O", 0.1816, 0.8326, 0.9663], ["O", 0.3546, 0.6791, 0.6279], ["O", 0.9021, 0.3948, 0.6916], ["O", 0.0451, 0.5921, 0.7464], ["Si", 0.8942, 0.7741, 0.7676], ["O", 0.0329, 0.6104, 0.8607], ["O", 0.2463, 0.6998, 0.907], ["Si", 0.7097, 0.1614, 0.8941], ["O", 0.261, 0.2521, 0.8987], ["O", 0.6737, 0.8102, 0.6268], ["Zr", 0.3834, 0.8035, 0.8192], ["O", 0.3417, 0.5201, 0.9151], ["O", 0.6847, 0.8635, 0.962], ["O", 0.8143, 0.1105, 0.7865], ["Si", 0.3814, 0.0179, 0.8718], ["O", 0.6781, 0.2463, 0.7674], ["Si", 0.6447, 0.9397, 0.695], ["O", 0.489, 0.4821, 0.9642], ["O", 0.333, 0.1831, 0.626], ["Zr", 0.9514, 0.5831, 0.7096], ["O", 0.4935, 0.0109, 0.6266], ["Zr", 0.6683, 0.6385, 0.7177], ["O", 0.7343, 0.4808, 0.7191], ["Si", 0.6852, 0.1414, 0.7934], ["O", 0.9933, 0.0226, 0.624], ["O", 0.2186, 0.6968, 0.7935], ["O", 0.8315, 0.2542, 0.8715], ["Zr", 0.8433, 0.5178, 0.9359], ["O", 0.0833, 0.1647, 0.7915], ["O", 0.8144, 0.1789, 0.9661], ["Si", 0.7058, 0.5582, 0.8688], ["O", 0.657, 0.6284, 0.6743], ["O", 0.6286, 0.2277, 0.6779], ["O", 0.2873, 0.4346, 0.7829], ["Si", 0.6773, 0.1892, 0.954], ["O", 0.3625, 0.2501, 0.6831], ["O", 0.4802, 0.4815, 0.6261], ["O", 0.5008, 0.8229, 0.6774], ["O", 0.6773, 0.3338, 0.9675], ["Si", 0.1708, 0.324, 0.8066], ["O", 0.9287, 0.5218, 0.7991], ["Si", 0.9077, 0.0558, 0.6501], ["O", 0.9813, 0.4975, 0.9121], ["O", 0.8182, 0.67, 0.6269], ["O", 0.4464, 0.1623, 0.7269], ["O", 0.4046, 0.6554, 0.8388], ["O", 0.4999, 0.3751, 0.7819], ["O", 0.0415, 0.9983, 0.8809], ["O", 0.98, 0.5017, 0.9661], ["Si", 0.7458, 0.7375, 0.6482], ["O", 0.9634, 0.4602, 0.6276], ["Si", 0.3144, 0.1833, 0.7161], ["O", 0.0389, 0.1511, 0.6736], ["Si", 0.3996, 0.4162, 0.7621], ["O", 0.3165, 0.1633, 0.9621], ["O", 0.1654, 0.3362, 0.6249], ["Si", 0.3549, 0.6707, 0.9271], ["O", 0.952, 0.1072, 0.7394], ["O", 0.5414, 0.9885, 0.8009], ["O", 0.995, 0.7853, 0.9146], ["O", 0.149, 0.8162, 0.6278], ["Si", 0.1039, 0.5761, 0.8886], ["Si", 0.1643, 0.8048, 0.6624], ["O", 0.7919, 0.8475, 0.9116], ["O", 0.5282, 0.0442, 0.9641], ["Zr", 0.9313, 0.4122, 0.8405], ["Zr", 0.65, 0.2373, 0.7225], ["O", 0.7013, 0.256, 0.9217], ["O", 0.0548, 0.3713, 0.8156], ["O", 0.7281, 0.0448, 0.9138], ["O", 0.1397, 0.4602, 0.873], ["O", 0.7143, 0.8542, 0.7123], ["O", 0.832, 0.6561, 0.9648], ["O", 0.2142, 0.6887, 0.6724], ["O", 0.0136, 0.742, 0.6801], ["O", 0.8271, 0.7326, 0.8654], ["Zr", 0.6958, 0.4298, 0.7975], ["Zr", 0.4487, 0.1292, 0.6536], ["O", 0.1704, 0.3311, 0.9649], ["O", 0.0435, 0.7897, 0.7791], ["O", 0.3293, 0.8747, 0.8535], ["O", 0.8735, 0.9048, 0.7786], ["Zr", 0.3146, 0.3635, 0.6527], ["Si", 0.6827, 0.8867, 0.9274], ["O", 0.3037, 0.2947, 0.738], ["O", 0.892, 0.7728, 0.7311], ["O", 0.0188, 0.9921, 0.964]]}, "definitions": "The barrier for holes is the channel's valence edge less the insulator's, and that for electrons is the insulator's conduction edge less the channel's. By our own rule, the glass's valence edge passes over one filled level for every 20 anions, which in oxides usually puts it 0.2 to 0.7 eV under the highest, and with nitrogen can put it further. Its conduction edge passes over up to as many empty levels that are spread over fewer than ten atoms.", "run_times": ["r²SCAN and HSE06 on the channel's crystal (8 atoms): 8 s on 16 vCPUs (Intel Xeon).", "melt, quench and vibrations of the glass with PET-MAD, 6 runs (105 atoms): 914 to 1,838 s each on 4 vCPUs (AMD EPYC, Intel Xeon).", "r²SCAN relaxation of the glass in the DFT code, 6 runs (105 atoms): 167 to 313 s each on 16 vCPUs (AMD EPYC).", "levels of the glass in the DFT code, once with HSE06 and twice with dielectric-dependent PBE0, 6 runs (105 atoms): 193 to 270 s each on 16 vCPUs (AMD EPYC).", "melt and quench of the insulator on the channel with PET-MAD, 10 runs (285 atoms): 733 to 1,445 s each on 16 vCPUs (AMD EPYC, Intel Xeon).", "r²SCAN relaxation of the stack in the DFT code, 10 runs (381 atoms): 179 to 457 s each on 16 vCPUs (AMD EPYC, Intel Xeon)."]}